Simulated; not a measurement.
{"formula": "Ca8N4Se", "space_group": "F-43m", "property": "refractive index and optical absorption", "method": {"name": "r²SCAN by independent particles, moved to HSE06's gap, without excitons, local fields, phonons or spin–orbit coupling", "program": "dft", "known_error": "In our tests on 54 crystals with direct gaps over 1.2 eV, it missed the refractive index measured below the gap by 3% on average, while Abbe numbers were about a quarter too high, and absorption near the edge was often only half the measured."}, "notes": ["The onsets share the error of HSE06's gap. In our tests on 150 semiconductors to which it gave 1 to 4 eV, HSE06 missed the measured gap by 0.3 eV on average, and was up to about 1 eV too narrow in ionic ones."], "caution": "Some of these results are doubtful; see the notes after them.", "structure": {"cell": {"a": 10.618}, "sites": [["Ca", "16e", 0.1467, 0.1467, 0.1467], ["Ca", "16e", 0.6078, 0.6078, 0.6078], ["N", "16e", 0.3759, 0.3759, 0.3759], ["Se", "4a", 0, 0, 0]], "relaxed_in": "r²SCAN", "starting_structure": "a calculated one from the Alexandria database"}, "values": {"refractive_index_at_long_wavelengths": 2.7, "electronic_permittivity": 7.28, "refractive_index_at_589_nm": 1.21, "abbe_number": null, "onset_of_direct_absorption_at_1_per_μm_eV": 1.29, "onset_above_band_gap_eV": 0.0, "onset_of_direct_absorption_at_10_per_μm_eV": 1.34, "direct_absorption_at_589_nm_per_μm": 33, "efficiency_of_an_ideal_solar_cell_0.5_μm_thick_by_direct_absorption_percent": 32.6}, "ground_state": {"method": "r²SCAN", "program": "dft", "energy_above_hull_meV_per_atom": 82, "magnetic_order": "none"}, "notes_on_the_results": {"notes": ["Every transition is moved up by 0.30 eV, which makes the least direct gap 1.29 eV, as in HSE06. That is also its band gap.", "The transition across r²SCAN's least direct gap, at L, is weak: its Kane energy 2|p|²/m is 0.73 eV, as a mean over polarisations. The first transition at that point whose mean Kane energy is 1 eV or more lies 2.91 eV higher. But absorption is strong just above that gap, so the transition across the least direct gap doesn't describe the edge.", "Up to 8 eV, the mean ε₂, smoothed by 0.1 eV, has 5 peaks, of which the lowest in energy and the most prominent are 12 at 1.5 eV, 6.8 at 2.0 eV, 5.9 at 4.2 eV and 5.3 at 6.4 eV.", "Light of 589 nm lies above the direct gap, so the index there is the real part of a complex one, which we haven't tested and which can change fast with the wavelength. The index doesn't rise from 656 nm to 486, where it is 2.88 and 1.82, so it has no Abbe number.", "Sunlight (AM1.5G) offers 36.2 mA/cm² above the band gap of 1.29 eV, of which a film 500 nm thick on a mirror, with no reflection at its front, absorbs 35.8. With only the radiative loss of a perfect absorber with that gap, a film's efficiency would be 32.6%.", "The remaining notes are on the crystal's structure and ground state.", "At its size, the gap in r²SCAN is typically 20 to 40% too narrow, by our tests, and can be under half the real one."]}, "run_times": {"this_property": ["HSE06 single point with band energies (13 atoms, 4×4×4 k-mesh, bands at 2 k-points): 51 s on 16 vCPUs (AMD EPYC).", "r²SCAN single point with independent-particle optics, 2 runs (13 atoms, 4×4×4 k-mesh): 13 s (1 k-point for the optics, 60 empty bands) and 2.6 min (96 empty bands, k·p interpolation between the k-points) on 4 vCPUs (AMD EPYC).", "Together these used 25 vCPU-minutes."]}}